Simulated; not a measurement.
{"material": "amorphous SiO₂/largely crystalline HfO₂ with an oxide layer of 75% Yb and 25% Ba", "family": "dipole layers between amorphous silica and largely crystalline hafnia", "design": {"dopant": "Ba", "codopant": "Yb", "share": 75}, "added_cations_1e14_per_cm2": {"Ba": 1.81, "Yb": 5.44}, "method": "Learned potentials made this structure. NEP89 quenched the two films, and PET-MAD relaxed them, and then, with every mass set to 25 u, melted the middle of the stack at 5000 K, held it at 3200 K for 4.5 ps, cooled it to 1400 K in 9 ps and then to 100 K, and relaxed it. r²SCAN in VASP at 420 eV (PAW, Γ point, dipole correction) then relaxed it for up to 12 steps, towards 0.12 eV/Å. Atoms tagged 0 stayed where the potentials put them, and those tagged 2 moved as one body. A threshold shift is the vacuum step of a blank, which is the same stack with a layer of HfO₂, less this stack's. The learned potential is poor for open 4f shells, so it melted Lu in place of Yb, and only the DFT relaxation tells the two apart. There Yb is trivalent, with its 4f electrons held in the core, so their levels are left out of the gap. Our DFT code has no PAW file of Eu, Gd or Yb with 4f in the core, so VASP calculated these cells. The undoped ones are our DFT code's.", "check_against_measurements": "This method missed its check: for six elements, differences between mean shifts were 0.32 V off, where 0.25 was allowed and predicting no change gives 0.44. That supports a large change's direction, and not its size. The other quantities are unchecked. No measured shift was compared for Ba. No measured shift was compared for Yb.", "limits": "There is no silicon channel, gate metal or fixed charge, and the layer was put at the interface by hand. The potentials have no explicit long-range electrostatics. PET-MAD's energies favour large dipoles more than r²SCAN's do, so it probably exaggerates differences between layers. The slab's free faces can set its gap. The melt's height is fixed by an assumed volume for each oxide, which the added thickness mostly repeats.", "note": "This is one small glass. Its step scatters from glass to glass by 0.6 to 1.2 V, depending on the layer, so only the mean of many is a prediction. A state's shares are of its weight inside VASP's PAW spheres, and another division would give other shares.", "zero_of_the_shifts": "The blank only adds HfO₂ to HfO₂, which should shift nothing, yet its vacuum step lies 0.26 ± 0.05 V from that of the stack with no layer, for an unknown cause. So the zero of these shifts is unsure by about that much, and those from the blank were mostly more negative than the measured ones.", "threshold_shift_of_all_cells_V": {"mean": -0.688, "standard_error": 0.084, "cells": 128, "mean_from_the_stack_with_no_layer": -0.423}, "r2SCAN": {"vacuum_step_hafnia_less_silica_eV": -1.505, "slab_gap_eV": 4.336, "highest_filled_state_shares": {"Si": 0.01, "O": 0.89, "Hf": 0.01, "Yb": 0.09, "Ba": 0.0}, "lowest_empty_state_shares": {"Si": 0.0, "O": 0.13, "Hf": 0.86, "Yb": 0.01, "Ba": 0.0}, "threshold_shift_V": 0.653, "largest_force_left_eV_per_angstrom": 0.142, "dopants": {"Ba": {"effective_coordination_number": 4.45, "oxygen_bond_angstrom": 2.7, "share_of_its_oxygens_on_Si": 0.56, "share_of_its_oxygens_on_Hf": 0.44}, "Yb": {"effective_coordination_number": 5.32, "oxygen_bond_angstrom": 2.197, "share_of_its_oxygens_on_Si": 0.39, "share_of_its_oxygens_on_Hf": 0.68}}, "Si_O_Si_bridges": 42, "oxygens_on_one_Si": 12, "O_O_bonds": 0}, "structure_from_the_learned_potentials": {"cell_angstrom": [10.5, 10.5, 29.0], "elements": "Si O Si O O O O O O Si O O O O Si Si O Si O Si O O O O Si O Si Si O O Si O O Si Si Si O O O Si O Si O O O Si Si Si Si O O O O O O O O O O O Si Si O O Si O O Si O O O O O O O Hf Hf O O Hf O O O Hf O O Hf O Hf O O Hf O Hf O O Hf Hf O O Hf O O Hf O O O O Hf Hf Hf O O O O O Hf O Hf O O O O O O O O Hf Hf O O O Hf Hf Hf O O O O O O Hf Hf O Yb O Yb Yb Yb O Yb O Ba O O Ba O O O O O Yb O", "tags": "0001010000110101000111100111100111110110010100100001100100011101111000111121211111212121212121111122121121212222111221222221121112212212122212221111111111111111111", "positions_angstrom": [[9.522, 5.212, 6.419], [1.116, 10.161, 7.63], [8.882, 2.516, 6.412], [2.454, 9.323, 11.562], [2.77, 6.05, 5.587], [9.809, 2.924, 14.536], [8.828, 3.955, 5.636], [6.67, 3.954, 8.985], [2.35, 8.626, 5.705], [1.227, 9.735, 6.04], [0.354, 7.965, 12.521], [9.694, 5.63, 12.477], [7.623, 1.512, 6.145], [4.339, 8.427, 9.952], [9.323, 7.994, 6.359], [3.334, 4.46, 9.173], [2.025, 3.406, 5.324], [4.542, 7.228, 8.87], [2.175, 1.933, 7.375], [3.626, 9.785, 10.517], [8.842, 1.283, 10.65], [0.88, 1.791, 9.62], [2.419, 2.206, 11.79], [5.944, 7.46, 8.051], [6.15, 8.318, 6.671], [4.764, 10.45, 11.509], [9.38, 6.804, 16.852], [10.139, 8.03, 9.457], [2.954, 0.226, 9.372], [8.635, 5.38, 7.787], [1.447, 2.0, 5.918], [7.081, 9.965, 10.425], [6.108, 2.048, 10.83], [9.4, 7.202, 12.112], [9.264, 4.267, 11.677], [1.379, 2.847, 10.778], [1.71, 0.561, 5.197], [4.24, 3.163, 9.458], [4.416, 9.072, 16.63], [3.375, 7.465, 6.155], [9.518, 6.581, 5.577], [6.312, 0.533, 11.389], [7.717, 8.217, 6.251], [4.227, 5.787, 9.543], [3.365, 7.484, 7.78], [2.111, 4.739, 6.3], [1.715, 7.889, 11.558], [8.258, 4.146, 8.762], [6.875, 0.624, 7.312], [3.033, 4.495, 7.596], [9.944, 7.774, 7.865], [7.049, 0.617, 12.823], [0.052, 3.241, 11.695], [5.924, 9.937, 6.764], [8.842, 2.826, 8.01], [9.822, 9.57, 9.811], [4.935, 7.755, 5.7], [0.576, 4.932, 6.799], [10.242, 9.147, 5.671], [1.13, 7.624, 10.041], [8.494, 0.014, 9.758], [5.759, 2.68, 9.394], [5.98, 1.523, 8.304], [9.135, 7.256, 10.511], [3.292, 5.898, 13.421], [8.973, 4.523, 10.134], [4.507, 4.844, 13.163], [1.67, 0.915, 8.527], [10.326, 1.927, 6.041], [8.086, 10.448, 8.157], [1.985, 4.209, 10.058], [2.755, 6.805, 12.145], [3.059, 0.781, 18.026], [4.617, 8.642, 19.661], [1.248, 4.562, 23.798], [6.348, 2.231, 19.614], [8.253, 6.008, 22.268], [10.09, 8.202, 16.39], [8.142, 1.322, 20.022], [9.939, 7.207, 19.695], [1.25, 3.448, 19.659], [1.266, 0.786, 19.941], [6.496, 2.172, 21.792], [1.42, 4.733, 18.036], [1.241, 2.119, 23.736], [6.842, 9.534, 18.553], [2.997, 3.415, 23.375], [10.223, 6.009, 18.034], [6.498, 3.422, 23.379], [1.783, 5.867, 16.285], [4.751, 9.813, 23.795], [2.962, 2.226, 19.634], [9.995, 7.414, 21.778], [1.298, 10.056, 18.047], [0.368, 3.428, 16.942], [2.357, 8.328, 18.164], [3.509, 7.176, 16.624], [4.049, 2.168, 16.41], [6.501, 10.142, 21.982], [8.254, 9.82, 23.793], [8.559, 9.594, 17.546], [3.001, 4.886, 21.983], [5.318, 6.552, 17.424], [4.867, 10.1, 18.316], [9.998, 10.141, 21.971], [3.765, 6.948, 14.616], [2.996, 2.165, 21.787], [10.122, 9.05, 18.981], [4.751, 0.756, 22.273], [10.001, 8.668, 23.361], [1.249, 0.753, 22.26], [9.99, 2.168, 21.781], [2.069, 4.848, 13.703], [1.254, 6.371, 20.126], [8.236, 6.383, 20.196], [8.249, 2.126, 23.744], [4.751, 6.004, 22.272], [8.003, 9.745, 15.688], [3.002, 8.667, 23.365], [6.511, 7.42, 21.786], [3.005, 7.413, 21.782], [3.003, 10.138, 21.974], [4.745, 4.565, 23.803], [3.104, 3.394, 17.877], [4.726, 0.864, 20.122], [1.25, 7.372, 23.731], [4.845, 6.104, 20.127], [0.384, 1.621, 15.684], [4.939, 4.656, 18.26], [8.261, 7.376, 23.743], [6.5, 4.892, 21.989], [6.779, 3.925, 18.694], [8.249, 0.76, 22.266], [1.25, 5.999, 22.264], [3.174, 7.268, 19.764], [4.744, 2.122, 23.749], [8.209, 7.469, 17.805], [4.756, 7.372, 23.741], [8.25, 4.57, 23.8], [10.0, 4.886, 21.979], [9.942, 0.795, 17.61], [6.506, 8.67, 23.371], [9.996, 3.416, 23.371], [1.252, 9.813, 23.786], [0.396, 4.696, 15.012], [5.602, 1.452, 17.711], [8.982, 1.647, 12.758], [3.33, 2.973, 13.448], [9.631, 9.029, 14.479], [1.341, 10.347, 16.15], [6.474, 7.407, 19.39], [8.072, 3.608, 12.502], [6.81, 4.672, 14.571], [4.651, 1.672, 14.604], [9.101, 5.857, 15.601], [5.571, 9.638, 14.33], [8.381, 7.891, 13.124], [4.601, 3.393, 19.895], [10.194, 0.45, 14.073], [3.137, 5.863, 18.323], [5.035, 3.897, 16.349], [10.075, 2.063, 19.505], [2.199, 2.443, 15.272]]}, "structure_after_r2SCAN": {"cell_angstrom": [10.5, 10.5, 29.0], "elements": "Si O Si O O O O O O Si O O O O Si Si O Si O Si O O O O Si O Si Si O O Si O O Si Si Si O O O Si O Si O O O Si Si Si Si O O O O O O O O O O O Si Si O O Si O O Si O O O O O O O Hf Hf O O Hf O O O Hf O O Hf O Hf O O Hf O Hf O O Hf Hf O O Hf O O Hf O O O O Hf Hf Hf O O O O O Hf O Hf O O O O O O O O Hf Hf O O O Hf Hf Hf O O O O O O Hf Hf O Yb O Yb Yb Yb O Yb O Ba O O Ba O O O O O Yb O", "tags": "0001010000110101000111100111100111110110010100100001100100011101111000111121211111212121212121111122121121212222111221222221121112212212122212221111111111111111111", "positions_angstrom": [[9.522, 5.212, 6.419], [1.116, 10.161, 7.63], [8.882, 2.516, 6.412], [2.447, 9.206, 11.58], [2.77, 6.05, 5.587], [9.564, 2.758, 14.437], [8.828, 3.955, 5.636], [6.67, 3.954, 8.985], [2.35, 8.626, 5.705], [1.227, 9.735, 6.04], [0.362, 7.862, 12.53], [9.678, 5.56, 12.509], [7.623, 1.512, 6.145], [4.332, 8.421, 9.949], [9.323, 7.994, 6.359], [3.323, 4.456, 9.174], [2.025, 3.406, 5.324], [4.542, 7.228, 8.87], [2.175, 1.933, 7.375], [3.578, 9.748, 10.53], [8.779, 1.289, 10.578], [0.805, 1.794, 9.553], [2.342, 2.073, 11.68], [5.944, 7.46, 8.051], [6.15, 8.318, 6.671], [4.7, 10.431, 11.514], [9.072, 6.548, 16.738], [10.105, 7.99, 9.466], [2.91, 0.206, 9.402], [8.635, 5.38, 7.787], [1.447, 2.0, 5.918], [7.029, 9.945, 10.416], [6.058, 2.026, 10.825], [9.386, 7.145, 12.133], [9.224, 4.229, 11.652], [1.317, 2.816, 10.726], [1.71, 0.561, 5.197], [4.23, 3.159, 9.439], [4.073, 8.779, 16.481], [3.375, 7.465, 6.155], [9.518, 6.581, 5.577], [6.237, 0.507, 11.375], [7.717, 8.217, 6.251], [4.218, 5.785, 9.54], [3.365, 7.484, 7.78], [2.111, 4.739, 6.3], [1.696, 7.778, 11.535], [8.258, 4.146, 8.762], [6.875, 0.624, 7.312], [3.033, 4.495, 7.596], [9.944, 7.774, 7.865], [6.958, 0.589, 12.814], [0.012, 3.204, 11.676], [5.924, 9.937, 6.764], [8.842, 2.826, 8.01], [9.765, 9.52, 9.85], [4.935, 7.755, 5.7], [0.576, 4.932, 6.799], [10.242, 9.147, 5.671], [1.102, 7.579, 10.017], [8.452, -0.022, 9.751], [5.75, 2.681, 9.39], [5.98, 1.523, 8.304], [9.123, 7.194, 10.531], [3.171, 5.642, 13.302], [8.999, 4.534, 10.113], [4.382, 4.588, 13.034], [1.67, 0.915, 8.527], [10.326, 1.927, 6.041], [8.086, 10.448, 8.157], [1.964, 4.183, 10.049], [2.682, 6.615, 12.061], [2.661, 0.472, 17.851], [4.265, 8.31, 19.522], [0.864, 4.235, 23.626], [5.966, 1.891, 19.464], [7.87, 5.68, 22.096], [9.85, 7.942, 16.413], [7.76, 0.957, 19.847], [9.572, 6.899, 19.543], [0.873, 3.146, 19.45], [0.911, 0.485, 19.809], [6.113, 1.844, 21.62], [1.097, 4.473, 17.861], [0.858, 1.792, 23.564], [6.441, 9.22, 18.354], [2.613, 3.087, 23.203], [9.862, 5.68, 17.907], [6.114, 3.094, 23.207], [1.45, 5.679, 16.133], [4.368, 9.486, 23.623], [2.574, 1.918, 19.474], [9.611, 7.087, 21.606], [0.921, 9.738, 17.887], [0.13, 3.233, 16.692], [2.03, 8.066, 18.048], [3.253, 6.892, 16.484], [3.765, 1.878, 16.302], [6.118, 9.814, 21.81], [7.87, 9.492, 23.621], [8.242, 9.354, 17.504], [2.618, 4.558, 21.811], [5.028, 6.258, 17.356], [4.465, 9.77, 18.194], [9.614, 9.813, 21.799], [3.605, 6.641, 14.536], [2.612, 1.837, 21.615], [9.774, 8.778, 18.92], [4.368, 0.429, 22.101], [9.617, 8.341, 23.189], [0.865, 0.426, 22.088], [9.606, 1.841, 21.609], [1.943, 4.604, 13.606], [0.89, 6.063, 19.961], [7.874, 6.064, 20.036], [7.866, 1.799, 23.572], [4.368, 5.677, 22.1], [7.907, 9.593, 15.627], [2.619, 8.34, 23.193], [6.128, 7.092, 21.614], [2.621, 7.086, 21.61], [2.619, 9.81, 21.802], [4.362, 4.238, 23.631], [2.775, 3.096, 17.753], [4.327, 0.536, 19.963], [0.867, 7.044, 23.559], [4.467, 5.779, 19.979], [0.159, 1.449, 15.55], [4.582, 4.343, 18.166], [7.877, 7.048, 23.571], [6.116, 4.565, 21.817], [6.417, 3.572, 18.561], [7.865, 0.433, 22.094], [0.866, 5.672, 22.092], [2.811, 6.955, 19.608], [4.36, 1.795, 23.577], [7.896, 7.22, 17.692], [4.372, 7.045, 23.569], [7.867, 4.242, 23.628], [9.616, 4.559, 21.807], [9.66, 0.557, 17.518], [6.122, 8.342, 23.199], [9.613, 3.088, 23.199], [0.868, 9.486, 23.614], [0.132, 4.571, 14.779], [5.245, 1.115, 17.588], [8.872, 1.582, 12.673], [3.221, 2.735, 13.373], [9.7, 8.949, 14.52], [0.877, 10.008, 15.959], [6.113, 7.095, 19.217], [7.992, 3.578, 12.407], [6.605, 4.249, 14.532], [4.517, 1.432, 14.544], [8.799, 5.648, 15.455], [5.582, 9.475, 14.316], [8.396, 7.862, 13.143], [4.234, 3.052, 19.761], [10.073, 0.353, 13.891], [2.812, 5.575, 18.147], [4.687, 3.632, 16.244], [9.709, 1.76, 19.383], [2.003, 2.087, 15.123]]}, "run_times": ["melt and quench of 2 cells with the learned potential PET-MAD, 64 runs (163 atoms): 3,443 to 9,035 s each on 4 vCPUs (AMD EPYC, Intel Xeon).", "r²SCAN relaxation in VASP, 128 runs (163 atoms): 1,469 to 5,126 s each on 16 vCPUs (AMD EPYC, Intel Xeon).", "HSE06 single point in VASP, 4 runs (163 atoms): 1,320 to 2,649 s each on 16 vCPUs (AMD EPYC, Intel Xeon)."]}